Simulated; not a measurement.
{"formula": "Cu3MnSe4", "space_group": "I-42m", "property": "lattice thermal conductivity", "of": {"temperature_K": 600}, "method": {"name": "the phonons' Boltzmann equation with three-phonon, four-phonon and isotope scattering but none by electrons or spins, and wave-like tunnelling between branches, on forces from r²SCAN", "program": "The DFT code, phono3py 4.13 and FourPhonon 1.3, with our own scripts for the force constants", "known_error": "In our tests near 300 K, some in PBEsol, crystals that were too anharmonic for this method or had imaginary modes came out at 0.3 to 4 times the measured value."}, "notes": ["The crystal is taken as perfectly ordered, and any mixing of its elements on one kind of site, as in a solid solution, would usually lower the conductivity, and greatly if their masses differ widely.", "An element's sites are numbered in the order in which the structure lists them.", "The supercells' electrons are smeared by 0.2 eV, which weakens any anomaly that comes from the Fermi surface.", "Wavevectors q are in the reciprocal axes of the conventional cell.", "The remaining notes are on the crystal's structure and ground state.", "Without a U, r²SCAN can turn an insulating sulfide or selenide with moments into a metal, as r²SCAN did GaV₄S₈ in our tests, though most such metals had no gap in HSE06 either.", "r²SCAN can give a metal moments that are too large, or that the real one lacks, and can choose the wrong order."], "caution": "Some of these results are doubtful; see the notes after them.", "values": {"conductivity_W_per_m_K": null}, "structure": {"cell": {"a": 5.515, "c": 11.069}, "sites": [["Cu", "2a", 0, 0, 0], ["Cu", "4d", 0, 0.5, 0.25], ["Mn", "2b", 0, 0, 0.5], ["Se", "8i", 0.2533, 0.2533, 0.3732]], "relaxed_in": "r²SCAN", "starting_structure": "a calculated one from the Open Quantum Materials Database"}, "ground_state": {"method": "r²SCAN", "program": "dft", "energy_above_hull_meV_per_atom": 42, "magnetic_order": "ferrimagnetic"}, "notes_on_the_results": {"notes": ["The conductivity isn't settled, since in displacements as large as thermal motion's at 600 K the cubic forces are 42.0% of the harmonic ones, and we trust force constants of the lattice at rest only up to 30%. The fitted force constants give no imaginary phonon.", "Its phonons' widths are on average 8.9% of their frequencies, where we trust this perturbation theory only up to 8%. Without four-phonon scattering, whose calculated rates are unsure once they are so high, the mean width would be 3.8%. The solution itself came to 1.63 W/(m K), as a mean over directions. That and the figures below may be far off, and count as no values. In our tests, crystals that were too anharmonic mostly came out at 0.4 to 0.9 times their measured conductivities, but CuI at 4 times. The force constants were fitted to the forces in 140 randomly displaced supercells, without the long-range forces of Born charges, which need a gap.", "By direction, the solution came to 1.61 W/(m K) in the plane of a and b, and 1.67 along c.", "The forces are those of the ferrimagnetic state that was calculated, at 0 K. Heat that the spins carry is left out, and so is their scattering of phonons. That scattering would lower the lattice's part, above all where the spins are disordered. In r²SCAN the crystal has no gap, or one of under 0.1 eV. Heat that electrons carry, which is most of a good metal's, is left out, and so is their scattering of phonons. In our test, InAs, InSb and black phosphorus, whose calculated gaps are under 0.1 eV, came within 13% of their measured conductivities. Cu, TiC and θ-TaN came within 15% of the lattice's part in published calculations that have that scattering, but W was 4 times as high. Al was about 2 to 3.5 times as high as published even without it. TiN, HfN, TaC and NbC, which were checked for their high values, were 4 to 9 times as high as published lattice parts.", "The heat capacity is 1.94 MJ/(m³ K). In displacements as large as classical thermal motion's, the cubic forces are 42% of the harmonic ones. The strongest bonds set that figure, which says little of a loosely held atom. Over all the modes, most of which carry little heat, the phonons' widths are on average 8.9% of their frequencies, and would be 3.8% without four-phonon scattering. Four-phonon collisions make 41% of the scattering of those that carry the heat.", "Half of the heat is carried by phonons below 32 cm⁻¹, and nine tenths below 81, in a spectrum that reaches 248 and whose widest gap runs from 208 to 239. Half is carried by free paths of over 20 nm, in modes that hold 0.86% of the heat capacity. Half is carried by phonons that are faster than 1.7 km/s, and half by those that live longer than 12 ps. These medians follow whichever modes still carry the heat, so more scattering can raise them.", "By frequency, in steps of 20 cm⁻¹ from zero, the shares of the heat are 17, 53, 15, 5, 5 and 2%, with 3% above 120. By branch, counted from the lowest at each wavevector, the first 6 carry 26, 24, 32, 1, 1 and 1%, and the other 18 together 15%.", "These are the 8 modes with the largest shares of the heat on this mesh of 1,210 wavevectors, each with its number of equivalent wavevectors, its frequency, speed and lifetime, and their joint share: branch 3 at q = (1/11, 0, 0), ×4, 20 cm⁻¹, 3.6 km/s, 56 ps, 7.3%; branch 3 at q = (1/11, 0, 1/5), ×8, 32 cm⁻¹, 3.8 km/s, 23 ps, 6.2%; branch 3 at q = (0, 0, 1/5), ×2, 22 cm⁻¹, 3.7 km/s, 54 ps, 4.1%; branch 3 at q = (1/11, 1/11, 0), ×4, 30 cm⁻¹, 3.8 km/s, 26 ps, 3.4%; branch 3 at q = (1/11, 1/11, 1/5), ×8, 39 cm⁻¹, 3.8 km/s, 13 ps, 3.0%; branch 2 at q = (1/11, 0, 0), ×4, 10 cm⁻¹, 1.8 km/s, 67 ps, 2.0%; branch 1 at q = (1/11, 0, 0), ×4, 9 cm⁻¹, 1.8 km/s, 60 ps, 1.8%; branch 2 at q = (1/11, 0, 1/5), ×8, 14 cm⁻¹, 1.7 km/s, 33 ps, 1.7%. The modes nearest Γ also stand for the longer waves that the mesh misses, so their shares, and those of the lowest frequencies, depend on the mesh. The four-phonon rates are sampled at random, so the lifetime and share of a mode that is scattered mostly that way can be far off.", "It would be 74% higher without four-phonon scattering, the same with one isotope of each element, and 1% higher by relaxation times. Tunnelling between modes gives 11% of it, or 0.18 W/(m K), which is left out of the shares of the heat above. Our own correction for the longest sound waves, which phono3py's mesh samples poorly, gives 12% of the conductivity. In grains of 100 nm, whose walls scatter every phonon, it is 1.22 W/(m K), or 75% as much. That includes 0.18 W/(m K) of tunnelling, which was calculated again with the walls' scattering added to the modes' widths. Of the heat in those grains, tunnelling aside, half is carried below 35 cm⁻¹ and nine tenths below 92, and the lowest three branches carry 76%. With tunnelling, the conductivity within such a grain is 1.21 W/(m K) along a, 1.21 along b and 1.25 along c. Tunnelling isn't calculated again for the mean values without four-phonon scattering and with one isotope of each element, but is held at 0.18 W/(m K).", "By the fitted force constants, the lowest optical mode at Γ is 63 cm⁻¹, moving the atoms mostly perpendicular to c, with 47% of its kinetic energy on Se, 37% on Cu (29% on Cu2) and 16% on Mn; and the lowest mode of the waves that double the cell, at q = (1/2, 0, 1/2), is 40 cm⁻¹, with 52% of its kinetic energy on Se and 46% on Cu (26% on Cu2 and 20% on Cu1). Under 40 cm⁻¹ the fit can be off by tens of cm⁻¹, and can hide a weak instability. A mode can be low because its atoms are heavy, so these shares needn't show which atom is held most loosely.", "At 600 K its phonons are strongly damped. Heat then also shifts their frequencies, which is left out, and can change the value by a third or more.", "A separate calculation of its harmonic spectrum, by frozen waves, found no imaginary mode at its own wavevectors.", "The remaining notes are on the crystal's structure and ground state.", "Another structure of this formula, one built by analogy with a form of Cu₃VSe₄, in space group P-43m, lies 10 meV per atom below the crystal."]}, "run_times": {"this_property": ["Drawing of randomly displaced supercells: 2 s on 4 vCPUs (AMD EPYC).", "r²SCAN single point, 144 runs (spin-polarised): from 46 s (24 atoms, 32 k-points) to 4.3 min (40 atoms, 60 k-points) on 16 vCPUs (Intel Xeon), summing to 4.2 h.", "phono3py and FourPhonon, phonon Boltzmann transport with three-phonon scattering and randomly sampled four-phonon processes, after a fit of force constants to given forces (8 atoms, 1,210 three-phonon q-points): 3.5 min on 16 vCPUs (AMD EPYC).", "Together these used 68 vCPU-hours."]}}